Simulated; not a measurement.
{"step": "HCO* → CH* + O*", "covered_by": "Al(CH3)*, 3 in the cell, or 3.3 a nm²", "face": "CoAl(110)", "about": "Part of a network of reactions for the thermal atomic layer deposition of CoAl on itself. The slab was cut from the crystal at rev-vdW-DF2's lattice (a = 2.839 Å), and is 6.2 Å thick, with its lowest 50% of atoms held and Al and Co outermost. It's the face that NiAl and RhAl have lowest in rev-vdW-DF2, and its surface energy is 5% above that of CoAl's own lowest, (210), at the middle of the film's range of chemical potentials. In rev-vdW-DF2's tests of this slab with Cl, CO and an adatom, a finer k-mesh than the energies' moved an energy of adsorption by up to 0.02 eV (0.8%), a wider cell (where the site was the same) by 0.006 eV (0.3%), and more held layers by 0.04 eV (1.9%), where the percentages are of those energies' mean size. The clean slab has no moment in rev-vdW-DF2, but r²SCAN+rVV10 has a magnetic state that is 41 meV an atom lower, which isn't used.", "method": "Plane-wave PAW DFT in our DFT code. rev-vdW-DF2 made the structures and vibrations, from starts that learned potentials proposed, and r²SCAN+rVV10, optB88-vdW and RPBE are single points on those structures. optB88-vdW is close kin to rev-vdW-DF2, so their agreement shows little. RPBE has no dispersion, so it binds large fragments too weakly, to the slab and to each other. A star marks what is adsorbed. Energies are electronic, with no zero-point energy unless they say so. PET-MAD ran with D3 dispersion. The slab is Al32Co32, with its lowest 32 atoms held, in a cell of 0.91 nm² by 22.5 Å, with a dipole correction. Its k-mesh is 2×2 shifted for structures and 3×3 shifted for energies, which are extrapolated from a Gaussian smearing of 0.2 eV. Each energy had a search for lower electronic states. rev-vdW-DF2's also tested for a magnet, and the other methods have spin only where it found one. In a bond or a structure the slab's atoms are marked (s) and the layer's (l), and z is from the slab's highest atom under the layer alone. Atoms count as bonded within 1.22 times the sum of their covalent radii plus 0.1 Å, and hollows of different stacking aren't told apart. Wavenumbers are with the slab held still, so by the reduced mass the stretch of a bond to one of its atoms is too low, by up to about half where that atom is much the lighter. The layer is held still too, so the stretch of a heavy atom's bond to one of its light atoms can be several times too low. The layer's copies are spectators, and whatever the equation names is added to them. Every structure has that same count, which stay whole on the slab but are arranged anew, and its energy is taken against the layer alone, as its own search arranged it, which needn't be the lowest way. What is added can squeeze the spectators into the rest of a small cell, which can cost more than on a wide face at this coverage. Only a metal atom that is added, bare or in a complex, may bond to spectators, and not if one of its ligands is their like. Any other bond to one counts as another species, and so as another step. Whether such a layer would form, or last at a process's temperature, isn't tested here. Each reactant and product is at its lowest found, in a cell of its own with the whole layer.", "the_layer_alone_in_rev-vdW-DF2": {"copies_by_their_bonds": {"Al to 2 Al and 2 Co": 3}}, "search": "The learned potential PET-MAD began 18 scans and 40 guesses with the bonds half made, tried tops in 112 further arrangements of the spectators, and refined the lowest. DFT tried 2 of its lowest paths, and a lower one may exist. Moves between sites, of the spectators too, are taken to be faster than the step.", "known_errors": ["Against 15 barriers of small molecules on Ru, Rh, Ir and NiAl, derived from measurements (three are those of functionals that match molecular beams, one of them RPBE), the mean absolute error was 0.41 eV (46% of the mean size) in rev-vdW-DF2, 0.50 (55%) in r²SCAN+rVV10, 0.35 (39%) in optB88-vdW and 0.16 (18%) in RPBE. On average rev-vdW-DF2 put the 7 from the gas 0.56 eV (77%) too low, the 5 splittings on the surface 0.29 eV (31%) too low and the 3 recombinations 0.28 eV (22%) too high. In rev-vdW-DF2, 29 differences between them of over 0.2 eV (0.87 on average) were 58% off, and 86% had the right sign. So rev-vdW-DF2 missed our pass mark (0.2 eV and 25%, with differences under 50% off and 85% right in sign). RPBE met it. Trends between faces are barely tested. No measured case had a halogen, a precursor or a large ligand, or was on Mo or a silicide.", "That check is of clean faces. Among spectators only two values were checked, water's binding among O on Ru and CO's barrier to burning among O on Rh (with 0.44 of a layer, against the measured 0.5), and the mean absolute error was 0.18 eV (20% of the mean size) in rev-vdW-DF2, 0.33 (37%) in r²SCAN+rVV10, 0.18 (21%) in optB88-vdW and 0.27 (30%) in RPBE. These are too few for a pass.", "A lower arrangement may exist. A fragment that is no step's reactant has seldom had such a start.", "Of 161 random states and tops on covered faces, a search twice as long from another seed found one lower by over 0.1 eV for 29 (18%), by 1.12 eV at most, and only a higher one for 25. It found one for 1 of the 2 that had none.", "In 14 random cases with no spin in the narrower cells, VASP's r²SCAN+rVV10 gave the saddles' heights over their two ends within 0.008 eV of this program's on average (1.0% of their mean size), and 0.04 eV at worst."], "outcome": "The top is a saddle that was converged on DFT's forces, with a negative curvature along its mode. DFT relaxations from its two sides gave the structures before and after it. Those could stop at 0.05 eV/Å, so either may be a shelf and no true minimum.", "top_above_the_reactants_eV": {"covered": {"rev-vdW-DF2": 0.52, "r²SCAN+rVV10": 0.55, "optB88-vdW": 0.49, "RPBE": 0.45, "range": "0.10 eV, 20% of their mean size (0.06 eV without RPBE)"}, "clean": {"rev-vdW-DF2": 0.47, "r²SCAN+rVV10": 0.51, "optB88-vdW": 0.45, "RPBE": 0.54}}, "top_above_the_products_eV": {"covered": {"rev-vdW-DF2": 1.26, "r²SCAN+rVV10": 1.41, "optB88-vdW": 1.32, "RPBE": 1.27, "range": "0.15 eV, 11% of their mean size (0.15 eV without RPBE)"}, "clean": {"rev-vdW-DF2": 1.21, "r²SCAN+rVV10": 1.32, "optB88-vdW": 1.26, "RPBE": 1.21}}, "reaction_energy_eV": {"covered": {"rev-vdW-DF2": -0.74, "r²SCAN+rVV10": -0.86, "optB88-vdW": -0.83, "RPBE": -0.82, "range": "0.12 eV, 15% of their mean size (0.12 eV without RPBE)", "signs": "agree"}, "clean": {"rev-vdW-DF2": -0.74, "r²SCAN+rVV10": -0.81, "optB88-vdW": -0.81, "RPBE": -0.67}}, "rise_of_the_top_from_the_clean_face_eV": {"rev-vdW-DF2": 0.03, "r²SCAN+rVV10": -0.01, "optB88-vdW": 0.02, "RPBE": -0.05, "range": "0.08 eV, of values near zero (0.04 eV without RPBE)", "signs": "too near zero to tell"}, "rates": {"about": "By transition-state theory, at kT/h over the highest in free energy of the top and the two sides, with no tunnelling, diffusion or count of equivalent paths. Where two fragments meet, a constant is per site, and is to be multiplied by both coverages. The adsorbate's atoms vibrate harmonically on a rigid slab, with imaginary modes and those under 50 cm⁻¹ raised to that, which understates the entropy of what is loosely bound. They leave out the layer's own vibrations and the entropy of its arrangements.", "°C": [200, 300, 400], "forward": {"rev-vdW-DF2_zero_point_change_to_the_top_eV": -0.05, "rev-vdW-DF2_prefactor_over_the_top_at_300_°C_per_s": "6.0e+12", "log10_rate_constant_per_s": {"rev-vdW-DF2": [7.7, 8.6, 9.3], "r²SCAN+rVV10": [7.4, 8.4, 9.1], "optB88-vdW": [8.0, 8.9, 9.5], "RPBE": [8.5, 9.3, 9.8], "range": [1.1, 0.9, 0.7], "range_without_RPBE": [0.6, 0.5, 0.4]}}, "backward": {"rev-vdW-DF2_zero_point_change_to_the_top_eV": -0.01, "rev-vdW-DF2_prefactor_over_the_top_at_300_°C_per_s": "6.3e+12", "log10_rate_constant_per_s": {"rev-vdW-DF2": [-0.6, 1.8, 3.4], "r²SCAN+rVV10": [-2.2, 0.4, 2.3], "optB88-vdW": [-1.2, 1.2, 3.0], "RPBE": [-0.7, 1.7, 3.4], "range": [1.6, 1.4, 1.1], "range_without_RPBE": [1.6, 1.4, 1.1]}}}, "in_rev-vdW-DF2": {"apart": {"HCO*": "C to 2 Al and 2 Co; O to 1 Al and 1 Co", "CH*": "C to 2 Al and 2 Co", "O*": "O to 2 Al and 1 Co"}, "along_the_path": {"before": {"eV_against_the_top_on_the_structures_mesh": -0.49, "parting_C1–O3_Å": 1.37, "bonded": "C to 2 Al and 2 Co; O to 1 Al and 1 Co"}, "top": {"eV_against_the_top_on_the_structures_mesh": 0.0, "parting_C1–O3_Å": 1.73, "bonded": "C to 2 Al and 2 Co; O to 2 Al and 1 Co"}, "after": {"eV_against_the_top_on_the_structures_mesh": -1.23, "parting_C1–O3_Å": 3.08, "bonded": "C to 2 Al and 2 Co; O to 2 Al and 1 Co"}}, "at_the_top": {"bonds_to_the_slab_Å": {"C1–Co(s)": [1.84, 1.92], "C1–Al(s)": [2.43, 2.46], "O3–Al(s)": [1.85, 2.13], "O3–Co(s)": [1.99]}, "own_bonds_Å": {"C1–H2": 1.1, "C1–O3": 1.73}, "bader_charge_e": -1.62, "bader_charges_e": {"C1": -0.45, "H2": 0.07, "O3": -1.25}, "work_function_eV": {"the_layer_alone": 4.45, "with_it": 4.37}, "moment_of_the_cell_μB": 0.79, "wavenumbers_cm-1": "462i 227 377 392 468 589 721 1027 2996", "to_the_nearest_spectators_Å": ["C1–Al(l) 4.10", "O3–Al(l) 4.65", "O3–Al(l) 4.72"], "structure_Å": "C1 0.00 0.00 1.13; H2 -0.28 0.10 2.19; O3 0.45 -1.67 1.16; Al(s) 1.81 -1.22 0.00; Al(s) -1.67 1.20 -0.16; Co(s) -0.84 -1.06 -0.22; Co(s) 0.75 1.04 -0.19; Al(s) -0.01 -3.44 0.07; Al(l) -3.19 2.50 1.74; Al(l) 4.79 -0.13 1.75; Al(l) -3.24 -4.57 1.70"}}, "doubts": ["Some of these results are doubtful; see the notes after them."], "notes_on_the_results": {"doubts": ["O* has a moment, but r²SCAN+rVV10 would make the whole slab a magnet. So that method ran without spin, and its energy includes rev-vdW-DF2's change with spin, of -0.02 eV.", "O* had the program's warning on its electronic state: unconfirmed state.", "The top has a moment, but r²SCAN+rVV10 would make the whole slab a magnet. So that method ran without spin, and its energy includes rev-vdW-DF2's change with spin, of -0.01 eV.", "The top had the program's warning on its electronic state: unconfirmed state."]}, "run_times": ["a search for a fragment's layers with the learned potential PET-MAD (119 atoms): 3,109 s on 16 vCPUs (AMD EPYC).", "anneals by molecular dynamics, and relaxations with a learned potential, and not DFT (79 atoms): 119 s on one shared H100.", "relaxations with a learned potential, and not DFT (79 atoms): 1 s on one shared H100.", "rev-vdW-DF2 relaxation of a slab in our DFT code, 5 runs (79 atoms): 101 to 184 s each on 16 vCPUs (AMD EPYC, Intel Xeon).", "rev-vdW-DF2 single point on a slab in our DFT code, with a search for lower electronic states, 5 runs (79 to 82 atoms): 38 to 933 s each on 16 vCPUs (AMD EPYC, Intel Xeon).", "a search for a fragment's poses with the learned potential PET-MAD (67 atoms): 162 s on 16 vCPUs (AMD EPYC).", "a search for a step's saddles with the learned potential PET-MAD, 2 runs (67 to 82 atoms): 1,026 to 1,151 s each on 16 vCPUs (AMD EPYC, Intel Xeon).", "a search for a fragment's poses among spectators with the learned potential PET-MAD (82 atoms): 482 s on 16 vCPUs (Intel Xeon).", "rev-vdW-DF2 search for a saddle and its ends in our DFT code, with the learned potential PET-MAD choosing the steps (82 atoms): 383 s on 16 vCPUs (AMD EPYC).", "r²SCAN+rVV10 single point on a slab in our DFT code, with a search for lower electronic states, 2 runs (79 to 82 atoms): 141 to 208 s each on 16 vCPUs (Intel Xeon).", "optB88-vdW single point on a slab in our DFT code, with a search for lower electronic states, 2 runs (79 to 82 atoms): 40 to 958 s each on 16 vCPUs (AMD EPYC).", "RPBE single point on a slab in our DFT code, with a search for lower electronic states, 2 runs (79 to 82 atoms): 20 to 695 s each on 16 vCPUs (AMD EPYC).", "rev-vdW-DF2 force constants of an adsorbate by finite differences in our DFT code (82 atoms): 288 s on 16 vCPUs (Intel Xeon)."]}